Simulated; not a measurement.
{"formula": "CsPuP2S7", "space_group": "P2_1/c", "property": "band gap", "method": {"name": "HSE06, without phonons or spin–orbit coupling", "program": "dft", "known_error": "We have no test on such magnets, and in our tests on four magnetic dioxides of actinides HSE06 missed the measured gap by 0.3 eV on average."}, "notes": ["The least direct gap is taken within one spin.", "Spin–orbit coupling, which is left out, splits a partly filled f shell, and may change this gap markedly.", "Coordinates of k are in the reciprocal axes of the conventional cell.", "The remaining notes are on the crystal's structure and ground state.", "A partly filled 5f shell has several states in r²SCAN, and a calculation can end in one that is up to 0.1 eV per atom above the lowest, with another gap and another ranking of the magnetic orders.", "r²SCAN puts the filled 5f levels of plutonium too high and the empty ones too low, so the real gap may be much wider than r²SCAN's.", "r²SCAN+rVV10 can choose the wrong magnetic order, or give one to a crystal that really has none."], "caution": "The crystal's structure or ground state is in some doubt; see the notes after the results.", "structure": {"cell": {"a": 10.141, "b": 12.497, "c": 9.018, "beta": 91.17}, "sites": [["Cs", "4e", 0.0978, 0.1997, 0.1351], ["Pu", "4e", 0.3654, 0.6405, 0.6057], ["P", "4e", 0.2409, 0.6037, 0.9749], ["P", "4e", 0.3208, 0.0357, 0.8005], ["S", "4e", 0.1454, 0.5617, 0.786], ["S", "4e", 0.1543, 0.7071, 0.1127], ["S", "4e", 0.1768, 0.5258, 0.4252], ["S", "4e", 0.2602, 0.0509, 0.5736], ["S", "4e", 0.3577, 0.1906, 0.8537], ["S", "4e", 0.4185, 0.6671, 0.9252], ["S", "4e", 0.4835, 0.5581, 0.3213]], "relaxed_in": "r²SCAN+rVV10", "starting_structure": "a measured one from the Crystallography Open Database"}, "values": {"band_gap_eV": 3.17, "gap_type": "indirect, but nearly direct", "valence_top_at": "zone-boundary point k = (0.5, 0.5, 0)", "conduction_bottom_at": "zone-boundary point k = (0.5, 0, 0)", "least_direct_gap_eV": 3.19, "least_direct_gap_at": "zone-boundary point k = (0.5, 0.5, 0)", "band_gap_with_spin_orbit_eV": null}, "ground_state": {"method": "r²SCAN+rVV10", "program": "dft", "energy_above_hull_meV_per_atom": 0, "band_gap_eV": 0.92, "band_gap_with_spin_orbit_eV": 0.81, "magnetic_order": "ferromagnetic", "kind_of_order_is_decided_in_this_method": false}, "notes_on_the_results": {"notes": ["At their nearest, the two edges' k-points lie 0.25 Å⁻¹ apart.", "Both edges belong to the majority spin.", "HSE06 with spin–orbit coupling isn't set up here for magnets. The change that the coupling makes in r²SCAN+rVV10 would leave a gap of 3.06 eV, but what it does to this partly filled shell there needn't hold in HSE06.", "The remaining notes are on the crystal's structure and ground state.", "The ground state's moments on plutonium are the spins alone, without the orbital moments that spin–orbit coupling brings. The real moments on plutonium, and their order, may be quite different, or they may vanish.", "The magnetic order is undecided, since the lowest states are too close to rank with confidence.", "The ground state's band edges weren't searched for again with spin–orbit coupling, so its gap with that may be too wide."]}, "run_times": {"this_property": ["HSE06 single point with band energies, 2 runs (44 atoms, 4 k-points, bands at 8 k-points, spin-polarised): 24 to 27 min each on 32 vCPUs (AMD EPYC).", "PBEsol+U single point, 2 runs (44 atoms, 4 k-points, spin-polarised): 80 s to 3.7 min each on 4 vCPUs (AMD EPYC).", "PBEsol+U search for the lowest filling of the orbitals (44 atoms, 4 k-points, spin-polarised, light settings): 4.0 min on 16 vCPUs (AMD EPYC).", "Together these used 29 vCPU-hours."]}}